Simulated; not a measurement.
{"formula": "LaCuZn2", "space_group": "Cmcm", "property": "surface energy and work function", "of": {"face": "(0 1 0)", "termination": "La, with 2 Zn at 0.68 Å beneath it as cut"}, "method": {"name": "r²SCAN on a slab", "program": "dft", "known_error": "In our r²SCAN tests, work functions were 0.2 eV too low on average and up to 0.7 (37 faces of 16 crystals), and five elements' mean surface energies within 21% of measurement; compounds' are untested."}, "notes": ["The surface stress is rough: in our test on one face of a metal, it went from 0.8 to 1.9 N/m with the mesh and the thickness.", "The cut breaks 25.8 La–Zn (3.33 Å), 6.5 La–Cu (2.83 Å), 6.5 La–La (3.80 Å) and 6.5 Zn–Zn (2.92 Å) bonds per nm², for the two new faces together.", "The slab is bare and stoichiometric. A learned potential (PET-OMat) chose its cut and starting positions, from which r²SCAN relaxed it. A reconstruction may have been missed, and no other thickness was tried."], "structure": {"cell": {"a": 4.403, "b": 9.796, "c": 7.039}, "sites": [["La", "4c", 0, 0.0733, 0.25], ["Cu", "4c", 0, 0.784, 0.25], ["Zn", "8f", 0, 0.3573, 0.0608]], "relaxed_in": "r²SCAN", "starting_structure": "a calculated one from the Alexandria database", "slab": {"atoms": 24, "thickness_A": 14.7, "surface_cell": {"a": 4.4, "b": 7.04, "gamma": 90.0}}}, "values": {"surface_energy_J_per_m2": 0.95, "work_function_eV": 2.53, "tensile_surface_stress_averaged_over_directions_N_per_m": 1.4, "outer_atoms_move_out_from_slab_middle_A": {"La": -0.01}}, "ground_state": {"method": "r²SCAN", "program": "dft", "energy_above_hull_meV_per_atom": 21, "magnetic_order": "none"}, "run_times": {"this_property": ["The learned potential PET-OMat, first guess at the structure, which DFT may not use (8 atoms): 13 s on 4 vCPUs (AMD EPYC).", "The learned potential PET-OMat, screening and relaxations of candidate slabs, 3 runs (at most 112 atoms): from 32 s (1 face) to 3.3 min (13 faces) on 16 vCPUs, summing to 4.5 min.", "r²SCAN relaxation in a fixed cell, 5 runs (cell with vacuum): from 20 s (16 atoms, 81 k-points, 5 steps) to 63 s (32 atoms, 36 k-points, 5 steps) on 16 vCPUs, summing to 3.6 min.", "r²SCAN single point, 9 runs: from 12 s (8 atoms, 1,690 k-points) to 63 s (32 atoms, 78 k-points, cell with vacuum) on 16 vCPUs, summing to 4.7 min.", "Together these used 3.4 vCPU-hours.", "These runs were for 5 cuts of its faces together."]}}